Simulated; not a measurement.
{"formula": "Rb4LiCe3Se8", "space_group": "R-3m", "property": "relaxed structure and formation energy", "method": {"name": "r²SCAN+rVV10", "program": "dft", "known_error": "On compounds with a large volume per atom in our tests, it missed measured formation enthalpies by 0.06 eV per atom and volumes by 1.7% on average. Its competing phases and elements may have used any of our builds. Put on one zero, their energies agreed within 0.13 meV per atom in nine of ten, but about one magnetic run in fifty ended in another state."}, "notes": ["A learned potential took the relaxation's first steps, and DFT finished it. No distortion of lower symmetry was looked for, except any that an order of spins or orbitals brings, so the crystal may be unstable against one.", "The hull is built from a list of measured and predicted phases of these elements, in the same method. Most of those were relaxed by a learned potential and then loosely by DFT, which in a few left the potential's cell as it was.", "The states at the Fermi level are averaged over about 0.1 eV.", "A label such as Rb1 counts that element's sites, in the structure's order.", "The formation energy is relative to bcc Rb, bcc Li, fcc Ce and trigonal Se.", "Our list of phases has no other structure of this formula, so none was compared.", "r²SCAN leaves the 4f electron of trivalent Ce at the Fermi level, which can make an insulator a metal. A partly filled 4f shell has several states in r²SCAN, and a calculation can end in one that is up to 0.1 eV per atom above the lowest.", "r²SCAN+rVV10 can give a metal moments that are too large, or that the real one lacks, and can choose the wrong order.", "The moment on Ce is the spin alone, without the orbital moment, which opposes the spin and is usually larger."], "caution": "Some of these results are doubtful; see the notes after them.", "values": {"formation_energy_eV_per_atom": -1.761, "energy_above_hull_meV_per_atom": 38, "cohesive_energy_eV_per_atom": 4.24, "band_gap_eV": 0.0, "states_at_fermi_level_per_eV_per_atom": 0.92, "unenhanced_sommerfeld_coefficient_mJ_per_K2_per_mol_of_atoms": 2.17, "density_g_per_cm3": 4.67, "volume_Å3_per_atom": 31.14, "magnetic_order": "ferromagnetic", "kind_of_order_is_decided_in_this_method": false, "net_moment_μB_per_formula_unit": 1.0, "dimensions_of_bonding": 3, "is_polar": false, "nearest_neighbours_Å": {"Ce–Se": 2.88, "Li–Se": 2.96, "Rb–Se": 3.4}, "neighbours": {"Rb1": "6 Se at 3.40 Å [RbSe₆ octahedron, angles 76 to 104°]", "Rb2": "6 Se (2 at 3.40 and 4 at 3.46 Å) [RbSe₆ octahedron, angles 77 to 103°]", "Li": "6 Se at 2.96 Å [LiSe₆ octahedron, angles 84 to 96°]", "Ce": "6 Se (4 at 2.88 and 2 at 2.94 Å) [CeSe₆ octahedron, angles 85 to 95°]", "Se1": "3 Ce at 2.94 Å and 3 Rb at 3.40 Å", "Se2": "2 Ce at 2.88 Å, 1 Li at 2.96 Å and 3 Rb (1 at 3.40 and 2 at 3.46 Å)"}, "lowest_mixture_of_other_formulas": [{"formula": "RbCeSe2", "space_group": "R-3m", "share_of_atoms": 0.589, "formation_energy_eV_per_atom": -2.017, "structure_is_from": "the Materials Project"}, {"formula": "Rb2Li2CeSe4", "space_group": "C2/m", "share_of_atoms": 0.281, "formation_energy_eV_per_atom": -1.641, "structure_is_from": "Alexandria"}, {"formula": "Rb2Se3", "space_group": "Cmc2_1", "share_of_atoms": 0.089, "formation_energy_eV_per_atom": -0.967, "structure_is_from": "the Materials Project"}, {"formula": "RbCe2Se6", "space_group": "Immm", "share_of_atoms": 0.04, "formation_energy_eV_per_atom": -1.583, "structure_is_by_analogy": true}], "energy_above_that_mixture_meV_per_atom": 38}, "structure": {"cell": {"a": 8.573, "c": 23.482}, "sites": [["Rb", "3a", 0, 0, 0], ["Rb", "9e", 0.5, 0, 0], ["Li", "3b", 0, 0, 0.5], ["Ce", "9d", 0.5, 0, 0.5], ["Se", "6c", 0, 0, 0.2341], ["Se", "18h", 0.1628, 0.8372, 0.1018]], "relaxed_in": "r²SCAN+rVV10", "before_relaxation": {"source": "a calculated one from the Alexandria database", "space_group": "R-3m", "cell": {"a": 8.684, "c": 23.711}, "sites": [["Rb", "3a", 0, 0, 0], ["Rb", "9e", 0.5, 0, 0], ["Li", "3b", 0, 0, 0.5], ["Ce", "9d", 0.5, 0, 0.5], ["Se", "6c", 0, 0, 0.2331], ["Se", "18h", 0.1619, 0.8381, 0.1027]]}}, "notes_on_the_results": {"notes": ["Through its 6 Se, Li shares edges with 6 Ce. Through its 6 Se, Ce shares edges with 2 Li and 4 Ce. That count leaves out Rb.", "The magnetic order is undecided, since the lowest states are too close to rank with confidence.", "Any gap is under 0.05 eV. Its Fermi level lies less than 0.1 eV above a gap of about 0.6 eV, with 1 electron between them for every 16 atoms, and less than 0.1 eV below a gap of about 0.4 eV, with 2 holes between them for every 16 atoms."]}, "run_times": {"relaxation_and_ground_state": ["The learned potential PET-MAD, first guess at the structure, which DFT may not use (16 atoms): 11 s on 4 vCPUs (Intel Xeon).", "r²SCAN+rVV10 single point (16 atoms, 25 k-points, spin-polarised): 3.8 min on 4 vCPUs (Intel Xeon).", "r²SCAN+rVV10 relaxation, 5 runs (spin-polarised): from 56 s (16 atoms, 108 k-points, 5 steps) to 6.8 min (16 atoms, 8×8×8 k-mesh, 2 steps) on 16 vCPUs (Intel Xeon), summing to 13 min.", "r²SCAN+rVV10 single point (16 atoms, 4×4×4 k-mesh, light settings): 14 s on 4 vCPUs (Intel Xeon).", "r²SCAN+rVV10 single point, 4 runs (spin-polarised, light settings): from 16 s (16 atoms, 4×4×4 k-mesh) to 1.9 min (32 atoms, 32 k-points) on 16 vCPUs (Intel Xeon), summing to 3.4 min.", "r²SCAN+rVV10 single point with band energies, 2 runs (16 atoms, 8×8×8 k-mesh, spin-polarised): 45 s (bands at 27 k-points) and 1.9 min (bands at 66 k-points) on 16 vCPUs.", "Together these used 5.3 vCPU-hours."]}}